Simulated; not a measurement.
{"formula": "Zr2Mo3Co", "space_group": "P6_3/mmc", "property": "Bader charges", "method": {"name": "r²SCAN, with Bader's analysis of the density", "program": "our DFT code", "known_error": "In our tests on over 100 crystals, our DFT code's and VASP's mean charges of an element differed by 0.01 e in the median, and by about 0.3 e at most, in perchlorates, where our DFT code's match a calculation with all the electrons."}, "notes": ["A Bader charge is not an oxidation state: in a salt it's usually smaller, and in an alloy it also counts how the atoms share the space.", "Our own script averages the atoms' charges, and gives any maximum of the density on a bond between two like atoms of a non-metal or metalloid to those atoms.", "Electrons between the atoms, as in an electride, count as an atom's unless the density has a maximum there.", "The remaining notes are on the crystal's structure and ground state.", "r²SCAN puts the magnetic metals Cr, Fe and Co too low in energy beside many of their compounds, so one that has been made can seem unstable, most of all where that element is among its competing phases.", "r²SCAN can give a metal moments that are too large, or that the real one lacks, and can choose the wrong order."], "caution": "The crystal's structure or ground state is in some doubt; see the notes after the results.", "values": {"mean_charges_e": {"Zr": 1.4, "Mo": -0.65, "Co": -0.87}, "mean_basin_volumes_Å3": {"Zr": 14.7, "Mo": 19.2, "Co": 16.1}}, "structure": {"cell": {"a": 5.201, "c": 8.808}, "sites": [["Zr", "4f", "1/3", "2/3", 0.061], ["Mo", "6h", 0.832, 0.664, 0.25], ["Co", "2a", 0, 0, 0]], "relaxed_in": "r²SCAN", "starting_structure": "a calculated one from the Materials Project"}, "ground_state": {"method": "r²SCAN", "program": "our DFT code", "energy_above_hull_meV_per_atom": 76, "magnetic_order": "antiferromagnetic"}, "notes_on_the_results": {"notes": ["The remaining notes are on the crystal's structure and ground state.", "Learned potentials relaxed some other structures of this formula and put them higher, and DFT didn't calculate them, so one may still be lower.", "A non-collinear magnetic order, of which none was calculated, is likely to be lower.", "In its magnetic order, a distortion strains the crystal by up to 0.4%, which is averaged out in the structure that is given."]}, "run_times": {"this_property": ["Our DFT code, r²SCAN single point with Bader charges (24 atoms, 224 k-points, spin-polarised): 68 s on 16 vCPUs (AMD EPYC)."]}}